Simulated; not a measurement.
{"formula": "K3B6O10Cl", "space_group": "R3m", "property": "Seebeck coefficient against doping and temperature", "of": {"carriers": "holes"}, "method": {"name": "Boltzmann equation at a constant relaxation time, on r²SCAN's bands with spin–orbit coupling", "program": "The DFT code and BoltzTraP2 26.3.1", "known_error": "In our only tests with gaps over 1 eV in r²SCAN, on three oxides and TiCoSb, whose gaps reach 2.2 eV, it fell short of all 14 measured coefficients, typically by a third."}, "notes": ["BoltzTraP2 interpolated the bands from 62 k-points that symmetry leaves distinct, and misses further points near the edges by about 1 meV.", "Each mass is that of one parabolic band with as many holes and the same conductivity or Seebeck coefficient.", "The values without an axis are for grains of all orientations side by side.", "While one sign of carrier conducts, the coefficient depends on how the relaxation time changes with energy, and not on its length. The second set of values has scattering in proportion to the density of states, which in doped crystals missed measurements by more, nearly always falling short, and sometimes had the wrong sign.", "Doping only moves the Fermi level in the static crystal's bands, which is crude at 10²¹ per cm³. Phonon drag and polarons are left out, and whether the crystal can be so doped or so heated isn't calculated.", "The remaining notes are on the crystal's structure and ground state.", "The gap in r²SCAN is typically 20 to 30% too narrow, by our tests."], "caution": "Some of these results are doubtful; see the notes after them.", "values": {"net_doping_per_cm3": [1e+18, 1e+19, 1e+20, 1e+21], "seebeck_coefficient_microvolt_per_K": {"300 K": [785, 587, 388, 191], "600 K": [858, 660, 462, 266], "900 K": [891, 692, 494, 296]}, "seebeck_coefficient_with_scattering_by_density_of_states_microvolt_per_K": {"300 K": [769, 571, 374, 194], "600 K": [864, 666, 468, 273], "900 K": [890, 691, 493, 294]}, "seebeck_coefficient_by_axis_microvolt_per_K": {"a": {"300 K": [797, 599, 401, 203], "600 K": [870, 672, 474, 277], "900 K": [897, 699, 501, 302]}, "c": {"300 K": [765, 566, 368, 169], "600 K": [831, 633, 434, 238], "900 K": [873, 675, 476, 280]}}, "conductivity_over_relaxation_time_1e18_per_ohm_m_s": {"300 K": [0.00082, 0.0082, 0.081, 0.72], "600 K": [0.00058, 0.0058, 0.058, 0.56], "900 K": [0.00052, 0.0052, 0.052, 0.51]}, "conductivity_over_relaxation_time_by_axis_1e18_per_ohm_m_s": {"a": {"300 K": [0.00077, 0.0077, 0.076, 0.69], "600 K": [0.0006, 0.006, 0.06, 0.59], "900 K": [0.00056, 0.0056, 0.056, 0.56]}, "c": {"300 K": [0.00092, 0.0092, 0.09, 0.77], "600 K": [0.00053, 0.0053, 0.053, 0.49], "900 K": [0.00042, 0.0042, 0.042, 0.41]}}, "fermi_level_below_the_valence_band_top_eV": {"300 K": [-0.19, -0.13, -0.07, -0.01], "600 K": [-0.43, -0.31, -0.19, -0.06], "900 K": [-0.67, -0.49, -0.31, -0.13]}, "conductivity_mass_in_electron_masses": {"300 K": [34, 35, 35, 39], "600 K": [49, 49, 49, 51], "900 K": [55, 55, 55, 56]}, "seebeck_mass_in_electron_masses": {"300 K": [9.6, 9.6, 9.5, 8.9], "600 K": [8.4, 8.4, 8.4, 8.3], "900 K": [7.2, 7.2, 7.2, 7.1]}, "highest_power_factor_over_relaxation_time_1e10_W_per_m_K2_s": {"300 K": 2.6, "600 K": 3.9, "900 K": 4.4}, "doping_at_that_power_factor_per_cm3": {"300 K": 9e+20, "600 K": 1e+21, "900 K": 1e+21}, "seebeck_coefficient_at_that_power_factor_microvolt_per_K": {"300 K": 198, "600 K": 266, "900 K": 296}, "gap_of_these_bands_eV": 6.09}, "structure": {"cell": {"a": 10.073, "c": 8.86}, "sites": [["K", "9b", 0.1538, 0.8462, 0], ["B", "9b", 0.1506, 0.8494, 0.5538], ["B", "9b", 0.246, 0.754, 0.3354], ["O", "3a", 0, 0, 0.6601], ["O", "9b", 0.2228, 0.7772, 0.4925], ["O", "18c", 0.0994, 0.4319, 0.257], ["Cl", "3a", 0, 0, 0.2098]], "relaxed_in": "r²SCAN", "starting_structure": "a measured one from the Crystallography Open Database"}, "ground_state": {"method": "r²SCAN", "program": "dft", "energy_above_hull_meV_per_atom": 0, "magnetic_order": "none"}, "notes_on_the_results": {"notes": ["The holes are so heavy that they may hop rather than move in bands, which the calculation assumes.", "The bands have a gap of 6.09 eV, against a gap of 6.11 eV without spin–orbit coupling.", "Within 0.3 eV of their top, the valence bands have maxima at Γ (one valley), at Γ (one valley, 0.07 eV lower), at Γ (one valley, 0.16 eV lower), at the zone-boundary point k = (0, 1, 0.5) (one valley, 0.17 eV lower) and further off at other points. Here k is in the reciprocal axes of the conventional cell. Valleys with a barrier of under 15 meV between them count as one.", "The highest power factor is sought among the dopings of 10¹⁷ to 10²¹ per cm³ that give the coefficient the carriers' own sign, and leave the Fermi level within 0.5 eV of the gap. At 600 and 900 K it is still rising at one of those limits."]}, "run_times": {"this_property": ["r²SCAN+SOC single point with band energies, 3 runs (20 atoms, 54 k-points): from 14 s (bands at 12 k-points) to 28 s (bands at 46 k-points) on 16 vCPUs (AMD EPYC), summing to 63 s.", "BoltzTraP2, band interpolation and Boltzmann transport (20 atoms, 20 bands, 62 irreducible k-points): 7 s on 4 vCPUs (AMD EPYC).", "BoltzTraP2, band interpolation and search for valleys (20 atoms, 20 bands, 62 irreducible k-points): 4 s on 4 vCPUs (AMD EPYC).", "Together these used 18 vCPU-minutes."]}}